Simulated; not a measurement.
{"formula": "Ba2LaBiO6", "space_group": "I4/m", "property": "relaxed structure and formation energy", "method": {"name": "r²SCAN", "program": "dft", "known_error": "On oxides and halides in our tests, it missed measured formation enthalpies by 0.07 eV per atom and volumes by 1% on average. Its competing phases and elements may have used any of our builds. Put on one zero, their energies agreed within 0.13 meV per atom in nine of ten, but about one magnetic run in fifty ended in another state."}, "notes": ["A learned potential took the relaxation's first steps, and DFT finished it. No distortion of lower symmetry was looked for, except any that an order of spins or orbitals brings, so the crystal may be unstable against one.", "The values with spin–orbit coupling rest on a further run, with no atom moved. All the others leave it out. In our tests on four compounds of Pb, formation energies lay 0.12 eV per atom below measured enthalpies on average without the coupling, and 0.03 below with it.", "The hull is built from a list of measured and predicted phases of these elements, in the same method. Most of those were relaxed by a learned potential and then loosely by DFT, which in a few left the potential's cell as it was.", "Without spin–orbit coupling, which lowers free atoms of Tl, Pb, Bi and Po, the cohesive energy is too high.", "A label such as O1 counts that element's sites, in the structure's order.", "The formation energy is relative to bcc Ba, double hcp La, rhombohedral Bi and O₂ molecules.", "The gap in r²SCAN is typically 20 to 30% too narrow, by our tests."], "structure": {"cell": {"a": 6.188, "c": 8.9}, "sites": [["Ba", "4d", 0, 0.5, 0.25], ["La", "2a", 0, 0, 0], ["Bi", "2b", 0, 0, 0.5], ["O", "4e", 0, 0, 0.2633], ["O", "8h", 0.2104, 0.3202, 0]], "relaxed_in": "r²SCAN", "before_relaxation": {"source": "a calculated one from the Open Quantum Materials Database", "space_group": "I4/m", "cell": {"a": 6.168, "c": 8.895}, "sites": [["Ba", "4d", 0, 0.5, 0.25], ["La", "2a", 0, 0, 0], ["Bi", "2b", 0, 0, 0.5], ["O", "4e", 0, 0, 0.2616], ["O", "8h", 0.2075, 0.3191, 0]]}}, "values": {"formation_energy_eV_per_atom": -2.596, "energy_above_hull_meV_per_atom": 0, "cohesive_energy_eV_per_atom": 5.33, "band_gap_eV": 2.64, "gap_is_direct": false, "least_direct_gap_eV": 2.78, "density_g_per_cm3": 7.0, "volume_Å3_per_atom": 17.04, "magnetic_order": "none", "formation_energy_with_spin_orbit_eV_per_atom": -2.55, "band_gap_with_spin_orbit_eV": 2.63, "least_direct_gap_with_spin_orbit_eV": 2.82, "dimensions_of_bonding": 3, "is_polar": false, "nearest_neighbours_Å": {"Bi–O": 2.11, "La–O": 2.34, "Ba–O": 2.81}, "neighbours": {"Ba": "12 O (4 at 2.81, 4 at 3.10 and 4 at 3.48 Å) [distorted BaO₁₂ cuboctahedron]", "La": "6 O (2 at 2.34 and 4 at 2.37 Å) [LaO₆ octahedron]", "Bi": "6 O at 2.11 Å [BiO₆ octahedron]", "O1": "1 Bi at 2.11 Å, 1 La at 2.34 Å and 4 Ba at 3.10 Å", "O2": "1 Bi at 2.11 Å, 1 La at 2.37 Å and 4 Ba (2 at 2.81 and 2 at 3.48 Å)"}, "shortest_distances_of_other_pairs_Å": {"Ba–La": 3.81, "Ba–Bi": 3.81}, "lowest_mixture_of_other_formulas": [{"formula": "Ba4Bi2O9", "space_group": "P-1", "share_of_atoms": 0.75, "formation_energy_eV_per_atom": -2.152, "structure_is_by_analogy": true}, {"formula": "La2O3", "space_group": "P-3m1", "share_of_atoms": 0.25, "formation_energy_eV_per_atom": -3.683, "structure_is_from": "the Materials Project"}], "energy_above_that_mixture_meV_per_atom": -61}, "measured": ["Measured on Ba2LaBiO6 (C2/m): band gap 1.6 eV (optical absorption).", "Measured on Ba2LaBiO6 (monoclinic double perovskite, C2/m): optical gap 1.77 eV (powder, diffuse reflectance).", "Measured on Ba2LaBiO6 (phase not stated): optical gap 1.77 eV (powder, square-root (indirect-type) extrapolation, diffuse reflectance)."], "notes_on_the_results": {"notes": ["Through its 12 O, Ba shares faces with 6 Ba, 4 La and 4 Bi, and corners with 12 Ba. Through its 6 O, La shares faces with 8 Ba, and corners with 6 Bi. Through its 6 O, Bi shares faces with 8 Ba, and corners with 6 La.", "Another structure of this formula, one from the Materials Project in space group C2/m, lies 4 meV per atom below the crystal, which counts as a tie, and has nearly the same volume.", "No moments survive from a start with parallel spins.", "The band gap is indirect, from the zone-boundary point k = (0.5, 0, 0.5) to the zone-boundary point k = (0.5, 0.5, 0). The least direct gap lies at the zone-boundary point k = (0.5, 0.5, 0). Here k is in the reciprocal axes of the conventional cell."]}, "run_times": {"relaxation_and_ground_state": ["The learned potential PET-MAD, first guess at the structure, which DFT may not use (10 atoms): 12 s on 4 vCPUs (AMD EPYC).", "r²SCAN single point, 3 runs (10 atoms): from 6 s (4×4×4 k-mesh) to 10 s (6×6×6 k-mesh) on 4 vCPUs (AMD EPYC), summing to 26 s.", "r²SCAN relaxation (10 atoms, 4×4×4 k-mesh, 4 steps): 10 s on 4 vCPUs (AMD EPYC).", "r²SCAN single point with band energies, 2 runs (10 atoms, 4×4×4 k-mesh): 11 s (bands at 37 k-points) and 13 s (bands at 62 k-points) on 4 vCPUs (AMD EPYC).", "r²SCAN+SOC single point with band energies (10 atoms, 4×4×4 k-mesh, bands at 9 k-points): 8 s on 16 vCPUs (AMD EPYC).", "Together these used 6.9 vCPU-minutes."]}}